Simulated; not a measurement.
{"formula": "K3Tl2PaSe6", "space_group": "C2/m", "property": "optical response and colour of a metal", "method": {"name": "r²SCAN+rVV10", "program": "dft", "known_error": "In our tests on 21 metals, its reflectance near 633 nm missed the measured one by 4 percentage points in the median, but by 19 to 28 in copper, TiN and AuAl₂, and in an earlier test by 38 in VN."}, "notes": ["The spectrum is that of independent particles, without local fields or spin–orbit coupling. The free electrons' damping isn't calculated, but taken as 0.1 eV. The transitions between bands are smeared by 0.1 eV, and their lifetimes, which would smooth peaks and dips, are left out.", "A reflectance is a flat surface's at normal incidence, and the colour is that of its mirror reflection in daylight. They and ε are means over polarisations. The film is free-standing and has that mean ε, and the sunlight is AM1.5G. The sphere is far smaller than the wavelength, and a value for a range is a mean over photon energy.", "Correlation, which makes the electrons of a narrow f band heavier, is left out, so the real plasma energies are probably lower. r²SCAN+rVV10 misplaces the f levels of Pa, so the transitions from or to them are unreliable.", "The remaining notes are on the crystal's structure and ground state.", "Few compounds of Pa have been made, so a missing competing phase is likelier than usual."], "values": {"unscreened_plasma_energy_of_free_electrons_eV": null, "polarisation_of_plasmon_and_onset": "none, as they are those of the mean ε", "lowest_plasmon_eV": null, "interband_onset_eV": null, "reflectance_percent": {"450 nm": 24, "550 nm": 23, "633 nm": 24, "650 nm": 24}, "permittivity_at_633_nm": {"ε1": 6.0, "ε2": 4.5}, "interband_ε2": {"0.5 eV": 8.9, "0.75 eV": 0.52, "1 eV": 0.82, "1.25 eV": 2.7, "1.5 eV": 3.5, "2 eV": 4.5, "3 eV": 2.9, "5 eV": 9.3}, "colour_CIELAB": {"L*": 56, "a*": -1, "b*": 1, "C*": 1}, "sunlight_absorbed_by_an_opaque_piece_percent": 73, "daylight_through_a_10_nm_film_percent": 62, "width_of_hyperbolic_range_eV": 0.6, "absorption_of_a_small_sphere_in_water_um2_per_um3": {"400 to 700 nm": 13, "700 to 1350 nm": 6.2}, "mean_interband_ε2_from_800_to_2500_nm": 2.1}, "structure": {"cell": {"a": 7.436, "b": 12.853, "c": 7.92, "beta": 108.08}, "sites": [["K", "2a", 0, 0, 0], ["K", "4g", 0, 0.3232, 0], ["Tl", "4h", 0, 0.1645, 0.5], ["Pa", "2d", 0, 0.5, 0.5], ["Se", "4i", 0.2665, 0, 0.7164], ["Se", "8j", 0.2245, 0.3458, 0.712]], "relaxed_in": "r²SCAN+rVV10", "starting_structure": "a calculated one from the Alexandria database"}, "ground_state": {"method": "r²SCAN+rVV10", "program": "dft", "energy_above_hull_meV_per_atom": 50, "magnetic_order": "none"}, "notes_on_the_results": {"notes": ["In this method it is a semimetal, whose few free carriers depend on how the Fermi level is smeared. Their plasma energy comes out about 1.3 eV (1.6 along a, 1.5 along b and 0.2 perpendicular to the ab plane), which is too rough to count as a value, and the plasmon gets none either.", "Up to 8 eV, the mean ε₂ of the transitions between bands has local peaks of 4.8 at 2.6 eV and 11 at 4.9 eV. It is already over 1 at 0.3 eV, the lowest energy that is looked at, so no onset is given. But it falls under 1 higher up. Counting only energies below 5 eV, it stays there longest from 0.68 eV, and that stretch ends at 1.03 eV.", "Between 0.5 and 5 eV, a small sphere of it in water absorbs with its most prominent peak at 0.87 eV, where its cross-section for each volume is 52 μm² per μm³ and ε is −3.3 + 0.88i for the polarisation that absorbs most. The sphere's plasmon needs ε₁ near −3.5 and a small ε₂.", "From 0.36 eV to 0.96 eV the crystal is hyperbolic: ε₁ is negative for one polarisation and positive for another, and in both larger in size than ε₂. The loss matters least at 0.72 eV, where ε is −13 + 1.5i along a and 7.3 + 0.03i perpendicular to the ab plane. Its lower end is set by the negative ε₁, and just beyond it ε is −82 + 86i along a. Its upper end is set by the negative ε₁, and just beyond it ε is −0.99 + 1.2i along a."]}, "run_times": {"this_property": ["r²SCAN+rVV10 single point with independent-particle optics (12 atoms, 180 k-points, 191 bands, k·p interpolation between the k-points): 1.7 min on 16 vCPUs (Intel Xeon)."]}}